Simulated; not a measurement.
{"formula": "FeTiTe3", "space_group": "P2_1/m", "property": "magnetic ground state among collinear orders", "method": {"name": "r²SCAN+rVV10", "program": "dft", "known_error": "On insulators without a U in our tests, it told rightly whether a magnet has a net moment or is an antiferromagnet in 124 of 135, missed measured ordered moments by 0.4 μB on average, and gave an order to 9 of 22 that really have none. Its competing phases and elements may have used any of our builds. Put on one zero, their energies agreed within 0.13 meV per atom in nine of ten, but about one magnetic run in fifty ended in another state."}, "notes": ["The moments are spins alone, and a site's is that within a sphere whose radius is about 0.4 of its atom's shortest bond.", "A label such as Te2 counts that element's sites, in the structure's order.", "The values with spin–orbit coupling rest on a further run, with no atom moved and the spins started along c. All the others leave it out.", "r²SCAN's large moments can open a gap in a chalcogenide or pnictide of Fe, Co or Ni that is really a metal, as FeSe is, though a real gap may also be over twice as wide."], "caution": "Some of these results are doubtful; see the notes after them.", "values": {"magnetic_order": "antiferromagnetic", "kind_of_order_is_decided_in_this_method": true, "net_moment_μB_per_formula_unit": 0.0, "site_moments_μB": {"Fe": [3.08, -3.08], "Ti": [0.35, -0.35], "Te2": [0.05, -0.05]}, "with_spin_orbit": {"sizes_of_spin_moments_μB": {"Fe": 3.08, "Ti": 0.35}}, "without_it_on_the_same_k_points": {"sizes_of_spin_moments_μB": {"Fe": 3.08, "Ti": 0.35}}, "list_of_orders": [{"order": "spins opposed in none of the Fe–Fe pairs at 2.56 Å, all at 6.83 Å and none at 8.95 Å", "energy_meV_per_magnetic_atom": -8.2}, {"order": "spins opposed in none of the Fe–Fe pairs at 2.56 Å, all at 6.83 Å and all at 8.95 Å", "energy_meV_per_magnetic_atom": -0.3}, {"order": "parallel spins", "energy_meV_per_magnetic_atom": 0}, {"order": "spins opposed in none of the Fe–Fe pairs at 2.56 Å, none at 6.83 Å and all at 8.95 Å", "energy_meV_per_magnetic_atom": 9.2}, {"order": "the ground state's order (spins opposed in half of the Fe–Fe pairs at 2.56 Å, half at 6.83 Å and half at 8.95 Å)", "energy_meV_per_magnetic_atom": 12.7}, {"order": "spins opposed in all of the Fe–Fe pairs at 2.56 Å, all at 6.83 Å and none at 8.95 Å", "energy_meV_per_magnetic_atom": 188}]}, "structure": {"cell": {"a": 7.353, "b": 3.84, "c": 10.499, "beta": 113.94}, "sites": [["Fe", "2e", 0.0283, 0.25, 0.4177], ["Ti", "2e", 0.9706, 0.25, 0.8405], ["Te", "2e", 0.2238, 0.25, 0.6859], ["Te", "2e", 0.2971, 0.25, 0.3245], ["Te", "2e", 0.7552, 0.25, 0.9997]], "relaxed_in": "r²SCAN+rVV10", "starting_structure": "a calculated one from the Alexandria database"}, "ground_state": {"method": "r²SCAN+rVV10", "program": "dft", "energy_above_hull_meV_per_atom": 31}, "notes_on_the_results": {"notes": ["By their coarse meshes of k-points, the list's energies can be several meV off.", "Spins are opposed in half of the Fe–Fe pairs at 2.73 Å and in all at 3.84 Å. The spins form alternating (012) layers, 3.0 Å apart.", "This is the lowest state found from 17 collinear starts. The list's distances and energies, per Fe, are from rougher runs with fewer k-points, on the structure relaxed from parallel spins. With the two compared states relaxed and with the full k-points, this state lies 87 meV per Fe below parallel spins. The order that is lowest in the list ends 79 meV per Fe above this one. The list leaves out further states, from +11.1 up.", "In its magnetic order, a distortion strains the crystal by up to 2.1% and shifts atoms by up to 0.09 Å, which is averaged out in the structure that is given. Before that averaging, Fe has 4 Te (1 at 2.54, 1 at 2.56 and 2 at 2.60 Å).", "The ground state's band edges weren't searched for again with spin–orbit coupling, so its gap with that may be too wide."]}}